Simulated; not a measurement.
{"formula": "LiPd2Ge", "space_group": "Fm-3m", "property": "the elastic constants, and the bulk, shear and Young's moduli, in a hybrid", "method": {"name": "small strains in a hybrid, starting from the crystal as relaxed in B3LYP", "program": "dft", "run_in": "B3LYP", "in_general": "The crystal is strained slightly along each independent direction, in the hybrid that relaxed it and its own magnetic order. Each cell's atoms are relaxed on a coarse k-mesh, and r²SCAN's change of stress on a fine one corrects for that, except in a magnetic or correlated insulator, or where a strain nearly closes r²SCAN's gap. The moduli are Hill's means at 0 K. The DFT code relaxes the crystal and each strained cell's atoms, and gives the stresses. Our own scripts combine them and fit the constants.", "caveats": ["Those differ slightly, which adds to the error of any difference between the runs, and can by itself fail a check."]}, "caution": "Some of these results are doubtful; see the notes after them.", "values": {"bulk_modulus_in_GPa": null, "shear_modulus_in_GPa": null, "Young's_modulus_in_GPa": null}, "structure": {"cell": {"a": 6.129}, "sites": [["Li", "4a", 0, 0, 0], ["Pd", "8c", 0.25, 0.25, 0.25], ["Ge", "4b", 0.5, 0.5, 0.5]], "relaxed_in": "B3LYP", "starting_structure": "a calculated one from the Materials Project"}, "notes_on_the_results": {"notes": ["There are no reliable elastic constants in B3LYP. The stiffness against some strain depends too strongly on the k-mesh. With 512 k-points on the coarse mesh in place of 343, the bulk and shear moduli are 110 and 30.6 GPa.", "A linear fit to the stresses all the same gives, in GPa, C₁₁ = 110, C₁₂ = 112, C₄₄ = 44.4 (atoms relaxed under strains of about 2%). By those the crystal would be mechanically unstable. These numbers may be far off, and don't count as results."]}, "run_times": {"this_calculation": ["r²SCAN relaxation in a fixed cell for the elastic constants (4 atoms, 17×17×17 k-mesh, 1 step): 8 s on 4 vCPUs (AMD EPYC).", "r²SCAN relaxation in a fixed cell for the elastic constants, 2 runs (4 atoms, 17×17×17 k-mesh): 18 s (2 steps) and 26 s (3 steps) on 16 vCPUs (AMD EPYC).", "B3LYP relaxation in a fixed cell for the elastic constants, 2 runs (4 atoms, 7×7×7 k-mesh): 32 s (1 step) and 88 s (3 steps) on 16 vCPUs (Intel Xeon).", "r²SCAN single point for the elastic constants, 4 runs (4 atoms): from 4 s (7×7×7 k-mesh) to 4 s (8×8×8 k-mesh) on 4 vCPUs (AMD EPYC), summing to 16 s.", "r²SCAN single point for the elastic constants, 2 runs (4 atoms, 17×17×17 k-mesh): 18 to 20 s each on 4 vCPUs (AMD EPYC).", "B3LYP single point for the elastic constants, 2 runs (4 atoms, 8×8×8 k-mesh): 43 to 44 s each on 16 vCPUs (AMD EPYC).", "Together these used 71 vCPU-minutes."]}}